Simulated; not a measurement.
{"formula": "BaLa2ZnS5", "space_group": "I4/mcm", "property": "point defect", "of": {"defect": "La on Ba's site"}, "method": {"name": "r²SCAN supercell at one k-point, searched from several starting structures in PBEsol, corrected for its size, and set against HSE06's band edges", "program": "VASP 6.6.1, with our DFT code for the band edges and the permittivity, and pydefect 0.10.1 for the correction", "known_error": "This sort of defect wasn't checked systematically, but donors' levels deeper than 0.1 eV were 0.4 eV from measured ones on average, and anion vacancies' 0.6 eV; formation energies were 0.5 eV off for Schottky and Frenkel pairs, nearly all in halides, and a like calculation of neutral oxygen vacancies was 0.8 eV off."}, "notes": ["Charges from +1 to −1 were calculated, in a supercell of 72 atoms whose images lie 11.3 Å apart. There, at one mean-value k-point, away from Γ, VASP relaxed ten defect structures with PBEsol, and then, with r²SCAN, the best at each charge that the defect held. A relaxation stops, often at its first step in the second functional, once it is predicted to gain under 4 meV more in the first or 8 meV in the second, and that gain is counted. One that runs out of steps may have up to 50 meV left. The size correction (after Kumagai and Oba) uses a static permittivity of 20 to 22 by axis.", "Only the nearest neighbours are listed, so longer bonds may be left out.", "The remaining notes are on the crystal's structure and ground state.", "The gap in r²SCAN is typically 20 to 30% too narrow, by our tests."], "structure": {"cell": {"a": 8.009, "c": 13.671}, "sites": [["Ba", "4a", 0, 0, 0.25], ["La", "8h", 0.1632, 0.6632, 0], ["Zn", "4b", 0, 0.5, 0.25], ["S", "4c", 0, 0, 0], ["S", "16l", 0.1495, 0.6495, 0.3633]], "relaxed_in": "r²SCAN", "starting_structure": "a measured one from the Crystallography Open Database"}, "values": {"host_band_gap_eV": 2.33, "stable_charges": [1, 0], "transition_levels": [{"charges": "+1/0", "above_valence_band_eV": 2.32, "below_conduction_band_eV": 0.02, "kind": "shallow donor"}], "formation_energy_with_fermi_level_at_valence_band_top_eV": {"+1": -1.22, "0": 1.1}, "formation_energy_with_fermi_level_in_mid_gap_eV": -0.05, "growth_for_these_energies": {"favours_the_defect": "most", "chemical_potentials_from_elements_at_0_K_eV": {"La": -3.36, "Ba": -3.12}, "in_equilibrium_with": ["solid ZnS from the Materials Project", "solid La₂S₃ from the Materials Project", "solid LaZn₁₃ from the Materials Project"]}, "opposite_growth": {"chemical_potentials_from_elements_at_0_K_eV": {"La": -6.11, "Ba": -4.68}, "in_equilibrium_with": ["solid LaS₂ from the Materials Project", "solid Ba₂ZnS₃ from the Materials Project"], "adds_to_formation_energy_eV": 1.19}}, "ground_state": {"method": "r²SCAN", "program": "our DFT code", "energy_above_hull_meV_per_atom": 0, "magnetic_order": "none"}, "notes_on_the_results": {"notes": ["Aligned by the mean electrostatic potential, HSE06's valence-band top lies 0.36 eV below r²SCAN's, and its conduction-band bottom 0.13 eV above r²SCAN's, whose gap is 1.84 eV with the supercell's settings. Unless it is said below, a deep level stays put while those edges move, so its depth changes by that edge's shift.", "The level (+1/0) is shallow: no deeper state of its electron was found by a search that began in PBEsol, and a hydrogen-like model with a calculated band mass of 0.54 free-electron masses binds it by roughly 0.017 eV.", "At a charge of +1, it has 10 S at 3.23 to 3.41 Å and 4 Zn at 4.00 Å, where Ba had 10 S at 3.42 Å and 4 Zn at 4.00 Å.", "Where La has a partly filled d or f shell, its levels are less sure, since r²SCAN misplaces such a shell. Much of the conduction-band bottom lies on La, whose 4f levels r²SCAN misplaces, so the defect's levels are less sure than usual. At a charge of −1 the extra electrons spread widely from each of the search's usual starting structures that settled in PBEsol, whose conduction band lies too low. So four distorted starting structures were relaxed again at a k-point where that band lies 0.52 eV higher. None gave a settled structure with those electrons localised in the gap. A DX centre isn't ruled out.", "With the Fermi level less than 1.22 eV above the valence-band top its energy is below zero, so it would form until it had pushed the Fermi level back."]}, "run_times": {"this_property": ["Our DFT code, r²SCAN single point (18 atoms, 3×3×3 k-mesh): 11 s on 4 vCPUs (AMD EPYC).", "Our DFT code, HSE06 single point with band energies (18 atoms, 3×3×3 k-mesh, bands at 1 k-point): 1.8 min on 16 vCPUs (AMD EPYC).", "Our DFT code, r²SCAN single point with band energies (18 atoms, 75 k-points, bands at 4 k-points): 19 s on 4 vCPUs (AMD EPYC).", "Our DFT code, r²SCAN DFPT Γ-point phonons, permittivity and Born charges with their ground state (18 atoms, 32 k-points, further k-points of its own for the field's response): 43 s on 16 vCPUs (AMD EPYC).", "pydefect, finite-size charge corrections, 13 runs: 3 to 4 s each on 4 vCPUs (AMD EPYC), summing to 45 s.", "Its runs, timed or not, include those on the perfect crystal, and any on an element, but not those behind its hull of competing phases."]}}